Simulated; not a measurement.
{"material": "Fd-3m TiW(100) [bcc (100)] on C2/m TiO(20-1)", "family": "joints between two conductors", "design": {"substrate": "TiO", "film": "TiW", "fit": 1}, "method": "One abrupt interface between two stoichiometric slabs in vacuum, at 0 K, with the film strained to the substrate. Indices are on the axes of each space group's standard setting. Each crystal was relaxed beforehand in r²SCAN+rVV10 in VASP. The learned potential PET-MAD ranked its faces and endings, and with D3 chose the arrangement, and but for magnetic metals and some other magnets set the film's thinning and inner displacements and each slab's far face, which DFT holds as they are. r²SCAN+rVV10 in our DFT code (PAW, 480 eV, dipole correction) relaxed up to 6 Å on each side of the interface, and the same atoms of each slab alone, for up to three pairs of endings. The values are those of the pair with the highest work of separation less the cost of its two cuts, which is the potential's less what the bare slabs gain in DFT.", "check_against_measurements": {"summary": "The works were compared with published values for 30 pairs. The 6 pairs of solid elements, whose values rest on estimated surface energies, were 0.27 J/m² off (root mean square), but the 24 of a metal on a carbide, nitride or boride, mostly measured as liquid drops and then raised by 28% (the median by which the solid metals' calculated surface energies exceed their liquids' measured surface tensions), were 1.3 J/m² too high on average, and their differences hardly beat predicting none (1.15 against 1.26 J/m²). The work functions of 41 faces, nearly all of elements, were 0.31 eV off, and 0.11 eV too low on average. Works between other compounds, and the distance, are unchecked. About a fifth of the library was added after this comparison: most of its magnets, ordered alloys and semimetals, every crystal of over 24 atoms, and those with Pr, Nd or a noble gas.", "properties": {"work of separation": {"bar": "missed, with an error in a change of 1.18 J/m², against a bar of 0.45 and 1.44 for predicting no change", "least_change_taken_as_resolved": "1.45 J/m²"}, "contact potential": {"bar": "missed, with an error in a change of 0.41 eV, against a bar of 0.30 and 0.82 for predicting no change", "least_change_taken_as_resolved": "0.45 eV"}}}, "warnings": ["TiW is a small ordered cell, which stands for a crystal whose mixed atoms are usually disordered.", "Nothing tests how far the two crystals would react in time, or whether this interface could be grown. Other faces, endings or oxygen contents can give very different values."], "substrate": {"formula": "TiO", "space_group": "C2/m", "lattice_lengths_A": [9.291, 4.128, 5.825], "face": "(20-1)", "cells_in_the_ending": 1, "outer_planes_before_relaxing": "Ti₃O₂, TiO₃ at 2.1 Å, Ti at 2.3 Å", "on_the_relaxed_bare_face": "each element's outermost atom lies at a depth of 0.0 Å for O and 0.4 Å for Ti", "bare_work_function_eV": 2.82}, "film": {"formula": "TiW", "space_group": "Fd-3m", "lattice_lengths_A": [6.341, 6.341, 6.341], "face": "(100)", "cells_in_the_ending": 1, "outer_planes_before_relaxing": "TiW, TiW at 1.6 Å", "on_the_relaxed_bare_face": "each element's outermost atom lies at a depth of 0.0 Å for Ti and 0.2 Å for W", "note": "The lattice lengths are the unstrained crystal's, and the bare levels the strained film's.", "bare_work_function_eV": 3.96}, "fit": "4 cells of TiW(100) on 3 of TiO(20-1), with [01-1] along [132], in 77.7 Å² and 154 atoms; the film is strained by −1.1% and −2.4% in the plane and +2.3% along its normal", "values": {"work_of_separation_J_per_m2": 2.61, "shortest_distance_across_A": 2.06, "contact_potential_eV": 1.14}, "standard_errors": {}, "definitions": {"work_of_separation_J_per_m2": "The energy to part the interface into two relaxed slabs, with the film still strained.", "shortest_distance_across_A": "The shortest distance between an atom of the substrate and one of the film.", "contact_potential_eV": "The film's work function less the substrate's, on the bare faces that join."}, "search": ["the learned potential PET-MAD, with D3's dispersion, relaxed 32 placings of 2 pairs of endings, and has a work of separation of 2.96 J/m² for this one", "TiO ends, before relaxing and in one cell of its face, in Ti₃O₂, TiO₃ at 2.1 Å, Ti at 2.3 Å", "TiW ends, before relaxing and in one cell of its face, in TiW, TiW at 1.6 Å", "TiW's indices are on its ordered cell's axes, and its (100) is the (100) face of its parent bcc"], "other_endings": ["in the same DFT with TiO ending in TiO₃, Ti at 0.3 Å, Ti₃O₂ at 2.2 Å, which ranks 0.25 J/m² behind: contact potential +1.42 eV and work of separation 2.33 J/m², with a bare work function of 2.54 eV for TiO and Ti–O nearest across (its joined cell's furthest atom, of W, moved 0.32 Å)"], "bonding": "shortest distance across 2.06 Å (Ti–O, the film's atom first); contacts within 1.17 times their covalent radii and 0.7 Å of both atoms' shortest: Ti–O 3.9 per nm² at 2.06–2.24 Å, W–O 1.3 per nm² at 2.22 Å, W–Ti 9.0 per nm² at 2.58–3.21 Å, Ti–Ti 10.3 per nm² at 2.60–3.30 Å", "structure": {"cell_A": [[6.192, 6.272, 0.0], [-6.192, 6.272, 0.0], [0.0, 0.0, 38.4]], "symbols": "Ti O O O Ti O Ti Ti Ti O Ti O O O Ti O Ti Ti Ti O Ti O O O Ti O Ti Ti Ti O Ti O O O Ti O Ti Ti Ti O Ti O O O Ti O Ti Ti Ti O Ti O O O Ti O Ti Ti Ti O Ti O O O Ti O Ti Ti Ti O Ti O O O Ti O Ti Ti Ti O Ti O O O Ti O Ti Ti Ti O Ti W Ti W Ti W Ti W Ti W Ti W Ti W Ti W Ti W Ti W Ti W Ti W Ti W Ti W Ti W Ti W Ti W Ti W Ti W Ti W Ti W Ti W Ti W Ti W Ti W Ti W Ti W Ti W Ti W Ti W Ti W Ti W", "substrate_atoms": 90, "positions_from_the_learned_potential_A": [[-4.13, 6.04, 7.37], [-0.0, 8.13, 7.28], [2.06, 10.4, 7.3], [-0.01, 0.03, 7.27], [2.06, 8.44, 7.41], [-4.13, 6.19, 9.34], [2.06, 10.32, 9.34], [-0.0, 8.33, 9.34], [-0.0, 12.51, 9.35], [-0.0, 10.41, 9.43], [2.06, 8.21, 11.3], [2.06, 10.34, 11.42], [-0.01, 12.48, 11.43], [-0.0, 8.34, 11.42], [0.0, 10.47, 11.53], [2.06, 8.28, 13.41], [0.0, 12.44, 13.47], [2.05, 10.39, 13.47], [0.0, 8.33, 13.5], [-4.13, 6.24, 13.52], [0.01, 10.29, 15.41], [0.02, 12.43, 15.63], [0.0, 8.29, 15.55], [2.06, 10.46, 15.53], [-0.01, 6.31, 15.61], [0.05, 10.34, 17.42], [0.05, 8.21, 17.68], [-2.12, 6.21, 17.55], [2.08, 10.32, 17.83], [2.11, 8.26, 17.56], [4.12, 6.04, 7.37], [-4.13, 8.13, 7.28], [-2.07, 10.4, 7.3], [2.06, 6.3, 7.27], [-2.07, 8.44, 7.41], [4.13, 6.19, 9.34], [-2.07, 10.32, 9.34], [-4.13, 8.33, 9.34], [2.06, 6.24, 9.35], [2.06, 4.14, 9.43], [-2.07, 8.21, 11.3], [-2.06, 10.34, 11.42], [2.06, 6.21, 11.43], [-4.13, 8.34, 11.42], [2.06, 4.2, 11.53], [-2.07, 8.29, 13.42], [2.07, 6.16, 13.44], [-2.06, 10.38, 13.49], [-4.13, 8.35, 13.51], [4.13, 6.21, 13.51], [2.08, 4.04, 15.48], [2.09, 6.17, 15.48], [-4.16, 8.31, 15.57], [-2.05, 10.43, 15.59], [-4.18, 6.31, 15.63], [2.09, 4.24, 17.6], [2.05, 2.12, 17.66], [-6.14, 6.25, 17.85], [-2.0, 10.35, 17.87], [-2.03, 8.26, 17.67], [-0.0, 6.04, 7.37], [4.12, 8.13, 7.28], [-0.01, 4.13, 7.3], [-2.07, 6.3, 7.27], [-0.01, 2.16, 7.41], [-0.0, 6.19, 9.34], [-0.0, 4.05, 9.34], [4.12, 8.33, 9.34], [-2.07, 6.24, 9.35], [-2.07, 4.14, 9.43], [-0.0, 1.94, 11.3], [0.0, 4.07, 11.42], [-2.07, 6.21, 11.43], [4.13, 8.34, 11.42], [-2.06, 4.2, 11.53], [0.01, 2.01, 13.41], [-2.07, 6.18, 13.44], [0.01, 4.12, 13.47], [4.13, 8.33, 13.47], [0.0, 6.23, 13.5], [-2.08, 4.07, 15.32], [-2.08, 6.19, 15.5], [4.17, 8.29, 15.45], [0.0, 4.19, 15.52], [4.21, 6.25, 15.61], [-2.12, 4.1, 17.33], [4.13, 8.3, 17.42], [2.21, 6.28, 17.45], [-0.04, 4.17, 17.64], [-0.09, 2.09, 17.69], [0.28, 6.98, 31.13], [0.29, 10.13, 30.87], [1.83, 8.55, 29.5], [-1.26, 8.55, 29.48], [0.28, 10.12, 27.89], [0.28, 6.99, 27.85], [-1.27, 8.56, 26.25], [1.83, 8.56, 26.25], [0.28, 7.02, 24.63], [0.28, 10.12, 24.66], [1.77, 8.62, 22.9], [-1.2, 8.6, 22.98], [0.23, 10.13, 20.73], [0.32, 7.02, 21.33], [-1.76, 8.16, 19.73], [2.14, 8.29, 19.77], [-2.82, 3.85, 31.13], [-2.81, 6.99, 30.87], [-1.26, 5.42, 29.5], [-4.36, 5.42, 29.48], [-2.81, 6.99, 27.89], [-2.81, 3.85, 27.85], [-4.36, 5.42, 26.25], [-1.26, 5.42, 26.25], [-2.84, 3.85, 24.63], [-2.81, 6.97, 24.66], [-1.24, 5.4, 23.03], [-4.42, 5.35, 22.99], [-2.77, 6.9, 21.71], [-2.84, 3.81, 21.33], [-4.08, 5.88, 19.76], [-1.19, 5.39, 19.91], [3.38, 3.85, 31.13], [3.38, 6.99, 30.87], [4.93, 5.42, 29.5], [1.83, 5.42, 29.48], [3.38, 6.99, 27.89], [3.38, 3.85, 27.85], [1.83, 5.42, 26.25], [4.93, 5.42, 26.25], [3.41, 3.85, 24.64], [3.37, 6.99, 24.64], [4.97, 5.36, 22.96], [1.82, 5.42, 23.05], [3.35, 7.01, 21.58], [3.45, 3.91, 21.45], [1.73, 5.13, 19.73], [4.44, 5.92, 19.73], [0.28, 0.71, 31.13], [0.29, 3.85, 30.87], [1.83, 2.28, 29.5], [-1.26, 2.28, 29.48], [0.28, 3.85, 27.89], [0.28, 0.71, 27.85], [-1.27, 2.28, 26.25], [1.83, 2.28, 26.25], [0.28, 0.68, 24.65], [0.28, 3.85, 24.66], [1.84, 2.28, 23.08], [-1.27, 2.29, 23.07], [0.25, 3.89, 21.55], [0.22, 0.65, 21.49], [-0.96, 2.35, 19.78], [1.84, 2.27, 20.28]], "relaxed_positions_A": [[-4.13, 6.04, 7.37], [-0.0, 8.13, 7.28], [2.06, 10.4, 7.3], [-0.01, 0.03, 7.27], [2.06, 8.44, 7.41], [-4.13, 6.19, 9.34], [2.06, 10.32, 9.34], [-0.0, 8.33, 9.34], [-0.0, 12.51, 9.35], [-0.0, 10.41, 9.43], [2.06, 8.21, 11.3], [2.06, 10.34, 11.42], [-0.01, 12.48, 11.43], [-0.0, 8.34, 11.42], [0.0, 10.47, 11.53], [2.06, 8.29, 13.4], [-0.0, 12.45, 13.45], [2.06, 10.42, 13.46], [-0.0, 8.36, 13.49], [-4.14, 6.26, 13.54], [0.01, 10.31, 15.34], [0.02, 12.44, 15.61], [-0.02, 8.35, 15.56], [2.05, 10.55, 15.53], [-0.03, 6.41, 15.62], [0.04, 10.43, 17.38], [0.04, 8.33, 17.7], [-2.18, 6.31, 17.59], [2.07, 10.42, 17.72], [2.09, 8.35, 17.57], [4.12, 6.04, 7.37], [-4.13, 8.13, 7.28], [-2.07, 10.4, 7.3], [2.06, 6.3, 7.27], [-2.07, 8.44, 7.41], [4.13, 6.19, 9.34], [-2.07, 10.32, 9.34], [-4.13, 8.33, 9.34], [2.06, 6.24, 9.35], [2.06, 4.14, 9.43], [-2.07, 8.21, 11.3], [-2.06, 10.34, 11.42], [2.06, 6.21, 11.43], [-4.13, 8.34, 11.42], [2.06, 4.2, 11.53], [-2.07, 8.3, 13.41], [2.06, 6.17, 13.43], [-2.07, 10.41, 13.48], [-4.13, 8.39, 13.5], [4.12, 6.24, 13.54], [2.06, 4.05, 15.43], [2.07, 6.17, 15.47], [-4.15, 8.37, 15.6], [-2.06, 10.53, 15.58], [-4.17, 6.43, 15.65], [2.03, 4.29, 17.58], [2.0, 2.24, 17.8], [-6.1, 6.3, 17.82], [-1.99, 10.48, 17.75], [-2.07, 8.37, 17.72], [-0.0, 6.04, 7.37], [4.12, 8.13, 7.28], [-0.01, 4.13, 7.3], [-2.07, 6.3, 7.27], [-0.01, 2.16, 7.41], [-0.0, 6.19, 9.34], [-0.0, 4.05, 9.34], [4.12, 8.33, 9.34], [-2.07, 6.24, 9.35], [-2.07, 4.14, 9.43], [-0.0, 1.94, 11.3], [0.0, 4.07, 11.42], [-2.07, 6.21, 11.43], [4.13, 8.34, 11.42], [-2.06, 4.2, 11.53], [0.0, 2.03, 13.41], [-2.08, 6.19, 13.42], [0.01, 4.14, 13.46], [4.12, 8.35, 13.46], [-0.0, 6.25, 13.52], [-2.09, 4.06, 15.29], [-2.1, 6.18, 15.48], [4.16, 8.35, 15.48], [-0.02, 4.3, 15.51], [4.2, 6.36, 15.65], [-2.13, 4.18, 17.3], [4.12, 8.38, 17.5], [2.18, 6.36, 17.48], [-0.08, 4.32, 17.62], [-0.06, 2.19, 17.67], [0.31, 6.98, 31.18], [0.31, 10.13, 30.92], [1.86, 8.55, 29.54], [-1.24, 8.55, 29.53], [0.31, 10.12, 27.93], [0.31, 6.99, 27.89], [-1.24, 8.55, 26.29], [1.86, 8.56, 26.29], [0.3, 7.02, 24.67], [0.31, 10.12, 24.73], [1.77, 8.65, 22.91], [-1.19, 8.6, 23.04], [0.25, 10.17, 20.8], [0.37, 7.04, 21.35], [-1.69, 8.3, 19.74], [2.09, 8.34, 19.79], [-2.79, 3.85, 31.18], [-2.78, 6.99, 30.92], [-1.24, 5.42, 29.54], [-4.34, 5.42, 29.53], [-2.79, 6.99, 27.93], [-2.79, 3.85, 27.89], [-4.34, 5.42, 26.29], [-1.24, 5.42, 26.29], [-2.82, 3.86, 24.67], [-2.78, 6.98, 24.73], [-1.25, 5.43, 23.08], [-4.37, 5.35, 23.04], [-2.7, 6.9, 21.66], [-2.8, 3.82, 21.32], [-4.09, 5.86, 19.76], [-1.15, 5.47, 19.94], [3.4, 3.85, 31.18], [3.41, 6.99, 30.92], [4.95, 5.42, 29.54], [1.86, 5.42, 29.53], [3.4, 6.99, 27.93], [3.4, 3.85, 27.89], [1.86, 5.42, 26.29], [4.95, 5.42, 26.29], [3.43, 3.85, 24.69], [3.39, 7.0, 24.68], [5.0, 5.37, 23.02], [1.86, 5.45, 23.11], [3.39, 7.02, 21.52], [3.49, 3.92, 21.53], [1.82, 5.01, 19.69], [4.41, 5.98, 19.62], [0.31, 0.71, 31.18], [0.31, 3.85, 30.92], [1.86, 2.28, 29.54], [-1.24, 2.28, 29.53], [0.31, 3.85, 27.93], [0.31, 0.71, 27.89], [-1.24, 2.28, 26.29], [1.86, 2.28, 26.29], [0.31, 0.69, 24.7], [0.3, 3.86, 24.71], [1.88, 2.26, 23.16], [-1.26, 2.28, 23.11], [0.24, 3.93, 21.6], [0.24, 0.62, 21.55], [-0.78, 2.34, 19.75], [1.87, 2.27, 20.45]], "largest_force_eV_per_A": 0.073}, "run_times": ["structure search with the learned potential PET-MAD and D3 (154 atoms): 248 s on 16 vCPUs (AMD EPYC).", "r²SCAN+rVV10 relaxation of a slab in our DFT code, 5 runs (64 to 154 atoms): 56 to 604 s each on 16 vCPUs (AMD EPYC, Intel Xeon).", "r²SCAN+rVV10 single point of a slab in our DFT code, 5 runs (64 to 154 atoms): 52 to 407 s each on 16 vCPUs (AMD EPYC, Intel Xeon)."]}